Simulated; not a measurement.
{"formula": "La3ScAu2", "space_group": "Ibam", "property": "plasma frequency and Fermi velocity", "method": {"name": "r²SCAN", "program": "The DFT code and BoltzTraP2 26.3.1", "known_error": "In our tests on 28 metals, its plasma frequencies missed the measured ones by 13% in the median and were mostly too high, most of all in the magnets Fe and FeSn, at 1.7 and 2.6 times the measured."}, "notes": ["BoltzTraP2 interpolated the bands from 724 irreducible k-points. The sums over the Fermi surface are at 300 K, without spin–orbit coupling. The plasma frequency is Drude's, unscreened. All electrons are taken to have one mean free path λ, which isn't calculated. Correlations that make electrons heavier are left out."], "values": {"plasma_frequency_eV": 2.68, "rms_fermi_velocity_1e5_m_per_s": 2.87, "resistivity_times_mean_free_path_1e-16_ohm_m2": 20.6, "lowest_plasma_frequency_eV": 2.26, "highest_plasma_frequency_eV": 2.96, "resistivity_times_mean_free_path_along_best_axis_1e-16_ohm_m2": 17.7, "resistivity_times_mean_free_path_along_worst_axis_1e-16_ohm_m2": 27.1}, "structure": {"cell": {"a": 7.107, "b": 14.444, "c": 6.949}, "sites": [["La", "4a", 0, 0, 0.25], ["La", "8j", 0.2126, 0.3093, 0], ["Sc", "4b", 0.5, 0, 0.25], ["Au", "8j", 0.217, 0.6069, 0]], "relaxed_in": "r²SCAN", "starting_structure": "a calculated one from the Alexandria database"}, "ground_state": {"method": "r²SCAN", "program": "dft", "energy_above_hull_meV_per_atom": 51, "magnetic_order": "none"}, "notes_on_the_results": {"notes": ["The plasma frequency is 2.96 eV along c, 2.78 along b and 2.26 along a, with a root mean square of 2.68. On their own k-mesh, these sums have 1.00 states per eV and atom at the Fermi level.", "The resistivity times λ is 17.7 × 10⁻¹⁶ Ω m² along c, 19.2 along b and 27.1 along a, with a harmonic mean of 20.6."]}, "run_times": {"this_property": ["r²SCAN single point with band energies, 7 runs (12 atoms, 128 k-points): from 12 s (bands at 40 k-points) to 86 s (bands at 724 k-points) on 16 vCPUs (Intel Xeon), summing to 6.2 min.", "BoltzTraP2, band interpolation and Boltzmann transport, 4 runs (12 atoms, 10 bands): from 3 s (40 irreducible k-points) to 5 s (724 irreducible k-points) on 4 vCPUs (AMD EPYC), summing to 14 s.", "Together these used 99 vCPU-minutes."]}}